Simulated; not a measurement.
{"formula": "Li8OBr3Cl3", "space_group": "R-3m", "property": "band gap", "method": {"name": "HSE06, without phonons or spin–orbit coupling, but for the values that name the coupling", "program": "dft", "known_error": "In our tests on crystals other than halides to which it gave 4 to 6 eV, HSE06 missed 14 measured band gaps by 0.4 eV on average, nearly always too narrow, and 28 edges of absorption by as much, either way."}, "notes": ["The change that spin–orbit coupling makes to the gap is from HSE06 made self-consistent with it."], "values": {"band_gap_eV": 5.55, "gap_type": "direct", "valence_top_at": "Γ", "conduction_bottom_at": "Γ", "least_direct_gap_eV": 5.55, "band_gap_with_spin_orbit_eV": 5.4, "least_direct_gap_with_spin_orbit_eV": 5.4}, "structure": {"cell": {"a": 7.252, "c": 18.1}, "sites": [["Li", "6c", 0, 0, 0.2564], ["Li", "18h", 0.1273, 0.8727, 0.061], ["O", "3a", 0, 0, 0], ["Br", "9d", 0.5, 0, 0.5], ["Cl", "9e", 0.5, 0, 0]], "relaxed_in": "r²SCAN", "starting_structure": "a calculated one from the Alexandria database"}, "ground_state": {"method": "r²SCAN", "program": "dft", "energy_above_hull_meV_per_atom": 36, "band_gap_eV": 4.9, "magnetic_order": "none"}, "run_times": {"this_property": ["HSE06 single point with band energies (15 atoms, 25 k-points, bands at 3 k-points): 20 s on 16 vCPUs (Intel Xeon).", "r²SCAN+SOC single point with band energies (15 atoms, 3×3×3 k-mesh, with a search for the band edges over many further k-points): 5 s on 16 vCPUs (Intel Xeon).", "HSE06+SOC single point (15 atoms, 25 k-points): 49 s on 16 vCPUs (Intel Xeon).", "Together these used 20 vCPU-minutes."]}}